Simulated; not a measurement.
{"formula": "GaS", "space_group": "P-6m2", "property": "point defect", "of": {"defect": "O on S's site", "site": ["S", "2i", "2/3", "1/3", 0.1475]}, "method": {"name": "r²SCAN+rVV10 supercell at one k-point, searched from several starting structures in PBEsol, corrected for its size, and set against HSE06's band edges", "program": "VASP 6.6.1, with our DFT code for the band edges and the permittivity, and pydefect 0.10.1 for the correction"}, "notes": ["Charges from +2 to −2 were calculated, in a supercell of 56 atoms whose images lie 9.5 Å apart. There, at one mean-value k-point, away from Γ, VASP relaxed 17 defect structures with PBEsol, and then, with r²SCAN+rVV10, the best at each charge that the defect held. A relaxation stops, often at its first step in the second functional, once it is predicted to gain under 4 meV more in the first or 8 meV in the second, and that gain is counted. One that runs out of steps may have up to 50 meV left. The size correction (after Kumagai and Oba) uses a static permittivity of 5.4 to 9.5 by axis. Of two sites it is on the one that is lowest at a charge of 0, by 0.00 eV in PBEsol. Its other charges were started only there, and on another site its levels may differ.", "O₂ is taken as no richer than at 1000 K and 1 bar, and all else is at 0 K.", "The remaining notes are on the crystal's structure and ground state.", "The gap in r²SCAN+rVV10 is typically 20 to 30% too narrow, by our tests."], "caution": "Some of these results are doubtful; see the notes after them.", "structure": {"cell": {"a": 3.58, "c": 15.522}, "sites": [["Ga", "2g", 0, 0, 0.0785], ["Ga", "2h", "1/3", "2/3", 0.4215], ["S", "2g", 0, 0, 0.3525], ["S", "2i", "2/3", "1/3", 0.1475]], "relaxed_in": "r²SCAN+rVV10", "starting_structure": "a calculated one from the Alexandria database"}, "values": {"host_band_gap_eV": 2.4, "stable_charges": [0], "transition_levels": [], "formation_energy_with_fermi_level_at_valence_band_top_eV": {"0": 0.7, "-1": 3.2}, "formation_energy_with_fermi_level_in_mid_gap_eV": 0.7, "growth_for_these_energies": {"favours_the_defect": "most", "chemical_potentials_from_elements_at_0_K_eV": {"O": -3.59, "S": -1.55}, "in_equilibrium_with": ["solid GaO from our own calculations"]}}, "ground_state": {"method": "r²SCAN+rVV10", "program": "our DFT code", "energy_above_hull_meV_per_atom": 0, "magnetic_order": "none"}, "notes_on_the_results": {"notes": ["Aligned by the mean electrostatic potential, HSE06's valence-band top lies 0.29 eV below r²SCAN+rVV10's, and its conduction-band bottom 0.20 eV above r²SCAN+rVV10's, whose gap is 1.91 eV with the supercell's settings. Unless it is said below, a deep level stays put while those edges move, so its depth changes by that edge's shift.", "The defect is neutral at every Fermi level, with no level in the gap. No negative state was found to be stable in the gap (though the crossing (0/−1) lies only 0.10 eV inside the conduction band).", "At a charge of 0, it has 3 Ga at 1.96 Å, where S had 3 Ga at 2.33 Å, and lies 0.5 Å off the site.", "With the Fermi level at the valence-band top, the formation energy is 4.73 eV at a charge of +2. By these runs that charge is never stable, and in a larger cell the defect may not keep it.", "At a charge of −1, where it isn't stable, the last carriers may be the band's own, which only so small a cell holds near the defect. An electron that might trap itself beside it wasn't sought. Only the nearest neighbours are listed, so longer bonds may be left out."], "on_the_method": {"known_error": "This sort of defect wasn't checked systematically, but donors' levels deeper than 0.1 eV were 0.4 eV from measured ones on average, and anion vacancies' 0.6 eV; formation energies were 0.5 eV off for Schottky and Frenkel pairs, nearly all in halides, and a like calculation of neutral oxygen vacancies was 0.8 eV off."}}, "run_times": {"this_property": ["Our DFT code, r²SCAN single point, 2 runs (8 atoms): 7 s (98 k-points) and 10 s (363 k-points) on 4 vCPUs (AMD EPYC).", "Our DFT code, r²SCAN single point with band energies, 2 runs (8 atoms, 98 k-points): 8 s (bands at 12 k-points) and 11 s (bands at 53 k-points) on 4 vCPUs (AMD EPYC).", "Our DFT code, HSE06 single point with band energies (8 atoms, 98 k-points, bands at 3 k-points): 39 s on 16 vCPUs (AMD EPYC).", "Our DFT code, r²SCAN single point with band energies (8 atoms, 128 k-points, bands at 4 k-points): 9 s on 4 vCPUs (Intel Xeon).", "Our DFT code, r²SCAN DFPT Γ-point phonons, permittivity and Born charges with their ground state (8 atoms, 128 k-points, further k-points of its own for the field's response): 27 s on 16 vCPUs (AMD EPYC).", "pydefect, finite-size charge corrections, 14 runs: 2 to 3 s each on 4 vCPUs, summing to 31 s.", "Its runs, timed or not, include those on the perfect crystal, and any on an element, but not those behind its hull of competing phases."]}}